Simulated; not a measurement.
{"step": "Hf(NH2)Cl2* → Hf(NH2)Cl* + Cl*", "face": "HfN(100)", "about": "Part of a network of reactions for the thermal atomic layer deposition of HfN on itself. The slab was cut from the crystal at rev-vdW-DF2's lattice (a = 4.529 Å), and is 6.9 Å thick, with its lowest 50% of atoms held and Hf and N outermost. In rev-vdW-DF2 it had the lowest surface energy of 6 endings with the film's own formula, of 6 low-index faces that aren't polar, each in its smallest cell. In rev-vdW-DF2's tests of this slab with Cl, CO and an adatom, a finer k-mesh than the energies' moved an energy of adsorption by up to 0.02 eV (1.1%), a wider cell (where the site was the same) by 0.01 eV (0.6%), and more held layers by 0.07 eV (3.0%), where the percentages are of those energies' mean size. Its low work function can bring the program's warning of density in the vacuum, but 7.5 Å more vacuum moved the energies of NH₃, NH₂ and Br by at most 0.001 eV (0.1% of their binding). Vibrations are taken on a rigid slab, so by the reduced mass the stretch of a bond to one of its N, other than H's, can be a quarter or more too low.", "method": "Plane-wave PAW DFT in our DFT code. rev-vdW-DF2 made the structures and vibrations, from starts that learned potentials proposed, and r²SCAN+rVV10, optB88-vdW and RPBE are single points on those structures. optB88-vdW is close kin to rev-vdW-DF2, so their agreement shows little, and RPBE has no dispersion, so it binds large fragments too weakly. A star marks what is adsorbed. Each fragment is alone in its cell on a clean face, where a film that grows is crowded and rough. Energies are electronic, with no zero-point energy unless they say so. The slab is Hf40N40, with its lowest 40 atoms held, in a cell of 1.03 nm² by 25 Å, with a dipole correction. Its k-mesh is 2×2 shifted for structures and 3×3 for energies, which are extrapolated from a Gaussian smearing of 0.2 eV. Each energy had a search for lower electronic states. rev-vdW-DF2's also tested for a magnet, and the other methods have spin only where it found one. Wavenumbers are with the slab held still, so by the reduced mass the stretch of a bond to one of its atoms is too low, by up to about half where that atom is much the lighter. Reactants and products are each at their lowest found, and apart, from runs that aren't among those timed here. Atoms count as bonded within 1.22 times the sum of their covalent radii plus 0.1 Å, and hollows of different stacking aren't told apart.", "search": "The learned potential PET-MAD began 18 scans and 40 guesses with the bonds half made, and refined the lowest, which it also tried at 24 other places. Another learned potential climbed from 32 copies of the lowest tops. DFT tried 1 of the lowest paths, and a lower one may exist. Moves between sites and conformers are taken to be faster than the step. One calculator jumped between all these structures, which is the likely cause of any warning on its trajectory's energy.", "known_errors": ["Against 15 barriers of small molecules on Ru, Rh, Ir and NiAl, derived from measurements (three are those of functionals that match molecular beams, one of them RPBE), the mean absolute error was 0.41 eV (46% of the mean size) in rev-vdW-DF2, 0.50 (55%) in r²SCAN+rVV10, 0.35 (39%) in optB88-vdW and 0.16 (18%) in RPBE. On average rev-vdW-DF2 put the 7 from the gas 0.56 eV (77%) too low, the 5 splittings on the surface 0.29 eV (31%) too low and the 3 recombinations 0.28 eV (22%) too high. In rev-vdW-DF2, 29 differences between them of over 0.2 eV (0.87 on average) were 58% off, and 86% had the right sign. So rev-vdW-DF2 missed our pass mark (0.2 eV and 25%, with differences under 50% off and 85% right in sign). RPBE met it. Trends between faces are barely tested. No measured case had a halogen, a precursor or a large ligand, or was on Mo or a silicide.", "In all 26 whole reactions that were checked against tabulated enthalpies (of metal halides, carbonyls and RuO₄), all four methods put the way from the gaseous precursor to the film too far uphill, by a mean 1.6 to 1.9 eV a molecule (47% to 57% of the mean size). Their spread doesn't show this error, and how it's shared among the steps is unknown.", "A random 162 steps were searched again on PET-MAD alone, about three times as hard and from another seed. In rev-vdW-DF2 its top was over 0.1 eV lower (about 14% of a typical barrier) in 24, and that much higher in 11. Only 10 of the lower ones were converged saddles that lead to the products, and those were at most 0.5 eV lower.", "As a test of the program alone, VASP made r²SCAN+rVV10 single points on the same structures for 1099 steps of smaller fragments without spin. Its barriers differed from our DFT code's by a mean 0.004 eV (0.6% of their mean size), and by at most 0.03."], "outcome": "The top is a saddle that was converged on DFT's forces, with a negative curvature along its mode. DFT relaxations from its two sides gave the structures before and after it. Those could stop at 0.05 eV/Å, so either may be a shelf and no true minimum.", "top_above_the_reactants_eV": {"rev-vdW-DF2": 0.32, "r²SCAN+rVV10": 0.37, "optB88-vdW": 0.27, "RPBE": 0.31, "range": "0.10 eV, 31% of their mean size (0.10 eV without RPBE)"}, "reaction_energy_eV": {"rev-vdW-DF2": -0.04, "r²SCAN+rVV10": -0.05, "optB88-vdW": -0.1, "RPBE": -0.21, "range": "0.17 eV, of values near zero (0.06 eV without RPBE)", "signs": "agree"}, "rates": {"about": "By transition-state theory, at kT/h over the highest in free energy of the top and the two sides, with no tunnelling, diffusion or count of equivalent paths. Where two fragments meet, a constant is per site, and is to be multiplied by both coverages. The adsorbate's atoms vibrate harmonically on a rigid slab, with imaginary modes and those under 50 cm⁻¹ raised to that, which understates the entropy of what is loosely bound.", "°C": [200, 300, 400], "forward": {"rev-vdW-DF2_zero_point_change_to_the_top_eV": -0.01, "rev-vdW-DF2_prefactor_over_the_top_at_300_°C_per_s": "3.1e+12", "log10_rate_constant_per_s": {"rev-vdW-DF2": [9.2, 9.8, 10.2], "r²SCAN+rVV10": [8.7, 9.4, 9.8], "optB88-vdW": [9.7, 10.2, 10.6], "RPBE": [9.4, 9.9, 10.3], "range": [1.0, 0.8, 0.8], "range_without_RPBE": [1.0, 0.8, 0.8]}}, "backward": {"rev-vdW-DF2_zero_point_change_to_the_top_eV": 0.0, "rev-vdW-DF2_prefactor_over_the_top_at_300_°C_per_s": "1.3e+12", "log10_rate_constant_per_s": {"rev-vdW-DF2": [8.2, 8.9, 9.4], "r²SCAN+rVV10": [7.6, 8.4, 8.9], "optB88-vdW": [8.1, 8.8, 9.3], "RPBE": [6.6, 7.5, 8.2], "range": [1.6, 1.4, 1.2], "range_without_RPBE": [0.6, 0.5, 0.5]}}}, "in_rev-vdW-DF2": {"apart": {"Hf(NH2)Cl2*": "Hf to 4 Hf and 1 N; Cl to 1 Hf (×2); N to 1 Hf", "Hf(NH2)Cl*": "Hf to 4 Hf and 1 N; Cl to 1 Hf; N to 1 Hf", "Cl*": "Cl to 1 Hf"}, "along_the_path": {"before": {"eV_against_the_top_on_the_structures_mesh": -0.3, "parting_Hf1–Cl2_Å": 2.61, "bonded": "Hf to 4 Hf and 1 N; Cl to 1 Hf (×2); N to 1 Hf"}, "top": {"eV_against_the_top_on_the_structures_mesh": 0.0, "parting_Hf1–Cl2_Å": 3.41, "bonded": "Hf to 4 Hf and 1 N; Cl to 2 Hf; Cl to 1 Hf; N to 1 Hf"}, "after": {"eV_against_the_top_on_the_structures_mesh": -0.34, "parting_Hf1–Cl2_Å": 5.04, "bonded": "Hf to 4 Hf and 1 N; Cl to 1 Hf (×2); N to 1 Hf"}}, "at_the_top": {"bonds_to_the_slab_Å": {"Hf1–N(s)": [2.06], "Hf1–Hf(s)": [3.04, 3.11, 3.12, 3.16], "Cl2–Hf(s)": [2.64, 3.16], "Cl3–Hf(s)": [2.68], "N4–Hf(s)": [2.31]}, "own_bonds_Å": {"Hf1–Cl3": 2.48, "Hf1–N4": 2.16, "N4–H5": 1.03, "N4–H6": 1.03}, "bader_charge_e": -0.87, "bader_charges_e": {"Hf1": 1.27, "Cl2": -0.76, "Cl3": -0.73, "N4": -1.35, "H5": 0.35, "H6": 0.36}, "work_function_eV": {"clean": 2.87, "with_it": 3.45}, "d_band_centre_of_the_bonded_atoms_when_clean_eV": 1.44, "largest_move_of_a_slab_atom_Å": 0.2, "wavenumbers_cm-1": "62i 63 82 86 106 147 153 164 205 279 324 472 481 627 666 1453 3322 3410", "structure_Å": "Hf1 0.00 0.00 2.04; Cl2 2.57 -2.22 2.40; Cl3 1.14 2.12 2.64; N4 -0.86 -1.97 2.28; H5 -1.78 -2.02 2.73; H6 -0.24 -2.66 2.72; Hf(s) -2.00 1.00 -0.01; Hf(s) 1.13 2.02 -0.04; Hf(s) 2.17 -1.11 0.04; Hf(s) -0.95 -2.13 -0.01; N(s) 0.09 -0.06 -0.01; Hf(s) 3.11 -4.08 -0.09"}}, "run_times": ["a search for a fragment's poses with the learned potential PET-MAD (86 atoms): 323 s on 16 vCPUs (AMD EPYC).", "a search for a step's saddles with the learned potential PET-MAD (86 atoms): 588 s on 16 vCPUs (Intel Xeon).", "rev-vdW-DF2 search for a saddle and its ends in our DFT code, with the learned potential PET-MAD choosing the steps (86 atoms): 2,775 s on 16 vCPUs (Intel Xeon).", "rev-vdW-DF2 relaxation of a slab in our DFT code (80 atoms): 41 s on 16 vCPUs (AMD EPYC).", "rev-vdW-DF2 single point on a slab in our DFT code, with a search for lower electronic states, 3 runs (80 to 86 atoms): 50 to 641 s each on 16 vCPUs (AMD EPYC, Intel Xeon).", "r²SCAN+rVV10 single point on a slab in our DFT code, with a search for lower electronic states, 2 runs (80 to 86 atoms): 185 to 238 s each on 16 vCPUs (AMD EPYC).", "optB88-vdW single point on a slab in our DFT code, with a search for lower electronic states, 2 runs (80 to 86 atoms): 68 to 190 s each on 16 vCPUs (AMD EPYC, Intel Xeon).", "RPBE single point on a slab in our DFT code, with a search for lower electronic states, 2 runs (80 to 86 atoms): 60 to 74 s each on 16 vCPUs (AMD EPYC).", "searches for saddles and their ends with a learned potential, and not DFT (86 atoms): 28 s on one shared H100.", "rev-vdW-DF2 force constants of an adsorbate by finite differences in our DFT code (86 atoms): 1,146 s on 16 vCPUs (AMD EPYC)."]}